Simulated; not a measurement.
{"formula": "Sr2Co3", "space_group": "P-3m1", "property": "magnetic moments under pressure", "method": {"name": "r²SCAN+rVV10, from cells of slightly less and more volume with the shape and atoms relaxed, at 0 K", "program": "dft", "known_error": "In our tests of r²SCAN on three strongly magnetic metals, the net moment's fall with pressure was within 12% of the measured one in two of them, but three times too small in YFe₂, and in 29 crystals whose d ln m/d ln V was 1 or more, another meta-GGA found no magnetic order in half, and typically differed by a factor of two in the rest."}, "notes": ["Its molecules, chains or layers are only weakly bound to one another, so the modulus, and any slope per GPa, is rough.", "The remaining notes are on the crystal's structure and ground state.", "r²SCAN puts the magnetic metals Cr, Fe and Co too low in energy beside many of their compounds, so one that has been made can seem unstable, most of all where that element is among its competing phases.", "r²SCAN+rVV10 can give a metal moments that are too large, or that the real one lacks, and can choose the wrong order."], "caution": "The crystal's structure or ground state is in some doubt; see the notes after the results.", "values": {"log_moment_slope_with_log_volume": 0.44, "hydrostatic_bulk_modulus_GPa": 37.1}, "structure": {"cell": {"a": 4.055, "c": 8.934}, "sites": [["Sr", "2d", "1/3", "2/3", 0.2858], ["Co", "1a", 0, 0, 0], ["Co", "2d", "1/3", "2/3", 0.9642]], "relaxed_in": "r²SCAN+rVV10", "starting_structure": "a calculated one from the Open Quantum Materials Database"}, "ground_state": {"method": "r²SCAN+rVV10", "program": "dft", "energy_above_hull_meV_per_atom": 106, "magnetic_order": "antiferromagnetic", "kind_of_order_is_decided_in_this_method": false}, "notes_on_the_results": {"notes": ["With 2% less and more volume (steps of 0.02 in ln V), and the shape and atoms relaxed, in the same magnetic order, the pressure changes by +0.77 and −0.71 GPa, which is a bulk modulus of 37.1 GPa. Each 1% of volume changes a by 0.21% and c by 0.58%.", "The integral of the spin density's size, which is 1.31 μB per atom, changes by −0.89% when squeezed and by +0.88% when stretched, so d ln m/d ln V is 0.44.", "The remaining notes are on the crystal's structure and ground state.", "The magnetic order is undecided, since the lowest states are too close to rank with confidence."]}, "run_times": {"this_property": ["r²SCAN+rVV10 relaxation in a fixed cell, 5 runs (10 atoms, 441 k-points, spin-polarised): from 12 s (2 steps) to 39 s (4 steps) on 16 vCPUs, summing to 2.1 min."]}}